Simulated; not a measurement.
{"formula": "C8H10CdCl2N4", "space_group": "Pc", "property": "orbital make-up of the electronic states", "method": {"name": "r²SCAN+rVV10, with Löwdin's projections of the states", "program": "our DFT code", "known_error": "In our tests on 61 crystals, our DFT code and VASP agreed within 0.05 eV on a centre and 1 point on a share nine times in ten, but another choice of orbitals often changes a share by 10 to 60% of itself, and typically moves a centre by 0.1 eV, or by 0.3 for an early metal's d and 0.7 for a metal's p."}, "notes": ["Our DFT code projects the states on free atoms' orbitals, made orthogonal by Löwdin's method, and our own script averages over energy, so counts and shares are approximate.", "A shell's centre is the mean energy of the middle 80% of its filled states, over all its element's atoms, and its marks are the means around their 10% and 90% points. Its count includes its share of the bonds, so a formally empty shell has one too.", "What a shell has below the lowest energy that is counted, as in the 2s bands of N, O and F, is left out, so its count can be short.", "In our tests against measurement (in arXiv:1505.05245 and arXiv:2007.11150), r²SCAN put the d states of Zn and Cd 1.6 to 3.2 eV too high.", "Energies are from the valence-band top, and states are counted down to −12 eV, or −17 for Cd 4d. A shell may have gaps between its marks, so its centre is a mean and needn't be a level. Weight in a distant band can pull a mark far out, and the centre too.", "The shares of the highest filled and the lowest empty state are means over any states that are degenerate with them. Those within 0.3 eV can differ, since a flatter band nearby can outweigh that state.", "The rest of the states lies in shells that aren't named, such as most elements' outer s, or in no orbital, as between the atoms. Most metals' empty p shells aren't projected on, so their neighbours' counts and shares take in part of that weight.", "The remaining notes are on the crystal's structure and ground state.", "The gap in r²SCAN+rVV10 is typically 20 to 30% too narrow, by our tests."], "caution": "The crystal's structure or ground state is in some doubt; see the notes after the results.", "structure": {"cell": {"a": 8.239, "b": 5.765, "c": 12.802, "beta": 112.96}, "sites": [["Cd", "2a", -0.0042, 0.0035, -0.0039], ["C", "2a", 0.0728, 0.4614, 0.8681], ["C", "2a", 0.1992, 0.2331, 0.2818], ["C", "2a", 0.3087, 0.2602, 0.9583], ["C", "2a", 0.3587, 0.4459, 0.9116], ["C", "2a", 0.6065, 0.4206, 0.2337], ["C", "2a", 0.6656, 0.2342, 0.3043], ["C", "2a", 0.7518, 0.2495, 0.6778], ["C", "2a", 0.8937, 0.4478, 0.3264], ["N", "2a", 0.1307, 0.2703, 0.9305], ["N", "2a", 0.2091, 0.4295, 0.355], ["N", "2a", 0.7511, 0.4465, 0.7485], ["N", "2a", 0.8444, 0.252, 0.3614], ["H", "2a", 0.0672, 0.1601, 0.2513], ["H", "2a", 0.2259, 0.2931, 0.2093], ["H", "2a", 0.2946, 0.1013, 0.328], ["H", "2a", 0.3886, 0.1229, 0.0105], ["H", "2a", 0.4849, 0.4952, 0.9118], ["H", "2a", 0.4774, 0.4722, 0.175], ["H", "2a", 0.5932, 0.0895, 0.3181], ["H", "2a", 0.6275, 0.157, 0.6542], ["H", "2a", 0.7675, 0.3123, 0.6019], ["H", "2a", 0.8596, 0.1334, 0.7243], ["Cl", "2a", 0.239, 0.2146, 0.6327], ["Cl", "2a", 0.7688, 0.2193, 0.031]], "relaxed_in": "r²SCAN+rVV10", "starting_structure": "a measured one from the Crystallography Open Database"}, "values": {"filled_shells": {"Cd 4d": {"electrons_per_atom": 10.0, "centre_eV": -6.88, "lower_mark_eV": -7.3, "upper_mark_eV": -5.6}, "C 2p": {"electrons_per_atom": 2.8, "centre_eV": -5.12, "lower_mark_eV": -9.6, "upper_mark_eV": -0.6}, "N 2p": {"electrons_per_atom": 3.3, "centre_eV": -4.85, "lower_mark_eV": -9.7, "upper_mark_eV": -1.5}, "H 1s": {"electrons_per_atom": 0.7, "centre_eV": -5.71, "lower_mark_eV": -9.4, "upper_mark_eV": -3.5}, "Cl 3p": {"electrons_per_atom": 5.7, "centre_eV": -1.18, "lower_mark_eV": -2.4, "upper_mark_eV": -0.8}}, "shares_within_0.3_eV_of_the_valence_band_top_percent": {"C 2p": 85, "N 2p": 9, "Cl 3p": 4, "H 1s": 1, "the rest": 1}, "shares_within_0.3_eV_of_the_conduction_band_bottom_percent": {"C 2p": 44, "N 2p": 42, "H 1s": 4, "the rest": 9}, "shares_of_the_highest_filled_state_percent": {"C 2p": 89, "N 2p": 9, "H 1s": 1, "Cl 3p": 1, "the rest": 1}, "shares_of_the_lowest_empty_state_percent": {"C 2p": 43, "N 2p": 39, "H 1s": 5, "Cl 3p": 1, "the rest": 12}}, "ground_state": {"method": "r²SCAN+rVV10", "program": "our DFT code", "energy_above_hull_meV_per_atom": 193, "magnetic_order": "none"}, "notes_on_the_results": {"notes": ["The remaining notes are on the crystal's structure and ground state.", "The crystal's relaxation moved far from the starting structure.", "Its volume ends 6% smaller and its cell's c ends 16% shorter than in the measured structure from which it began. The calculation leaves out thermal and zero-point expansion."]}, "run_times": {"this_property": ["Our DFT code, r²SCAN+rVV10 single point with density of states (50 atoms, 60 k-points, 350-point k-mesh for the density of states): 2.6 min on 16 vCPUs (AMD EPYC)."]}}